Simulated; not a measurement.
{"formula": "Ta6AlSi", "space_group": "Pm-3", "property": "optical response and colour of a metal", "method": {"name": "r²SCAN", "program": "dft", "known_error": "In our tests on 21 metals, its reflectance near 633 nm missed the measured one by 4 percentage points in the median, but by 19 to 28 in copper, TiN and AuAl₂, and in an earlier test by 38 in VN."}, "notes": ["The spectrum is that of independent particles, without local fields or spin–orbit coupling. The free electrons' damping isn't calculated, but taken as 0.1 eV. The transitions between bands are smeared by 0.1 eV, and their lifetimes, which would smooth peaks and dips, are left out.", "A reflectance is a flat surface's at normal incidence, and the colour is that of its mirror reflection in daylight. They and ε are means over polarisations. The film is free-standing and has that mean ε, and the sunlight is AM1.5G. The sphere is far smaller than the wavelength, and a value for a range is a mean over photon energy.", "The lowest plasmon is taken as the first energy at which ε₁ rises through zero with an ε₂ under 2, or under 5 if that zero is sharp. The strongest peak of energy loss can lie far higher. Over 8 eV ε₁ often grazes zero, so the plasmon can be many eV wide, and another zero could have counted. Its energy hasn't been tested against measurement."], "structure": {"cell": {"a": 5.14}, "sites": [["Ta", "6f", 0.2514, 0, 0.5], ["Al", "1a", 0, 0, 0], ["Si", "1b", 0.5, 0.5, 0.5]], "relaxed_in": "r²SCAN", "starting_structure": "a guess, made by putting other elements into a structure that a learned potential had relaxed, and scaling its cell"}, "values": {"unscreened_plasma_energy_of_free_electrons_eV": 4.36, "lowest_plasmon_eV": 20.17, "interband_onset_eV": null, "reflectance_percent": {"450 nm": 56, "550 nm": 56, "633 nm": 56, "650 nm": 57}, "permittivity_at_633_nm": {"ε1": 1.1, "ε2": 24}, "interband_ε2": {"0.5 eV": 77, "0.75 eV": 47, "1 eV": 23, "1.25 eV": 25, "1.5 eV": 34, "2 eV": 23, "3 eV": 16, "5 eV": 10}, "colour_CIELAB": {"L*": 80, "a*": -2, "b*": 1, "C*": 2}, "sunlight_absorbed_by_an_opaque_piece_percent": 40, "daylight_through_a_10_nm_film_percent": 17, "absorption_of_a_small_sphere_in_water_um2_per_um3": {"400 to 700 nm": 12, "700 to 1350 nm": 4.7}, "mean_interband_ε2_from_800_to_2500_nm": 37}, "ground_state": {"method": "r²SCAN", "program": "dft", "energy_above_hull_meV_per_atom": 132, "magnetic_order": "none"}, "notes_on_the_results": {"notes": ["The mean ε₁ first rises through zero at 1.14 eV, but with an ε₂ of 23 that is too damped to count as a plasmon. The lowest zero that is sharp, or has little loss, is the plasmon at 20.17 eV.", "Up to 8 eV, the mean ε₂ of the transitions between bands has local peaks of 34 at 1.5 eV and 12 at 5.5 eV. It is already over 1 at 0.3 eV, the lowest energy that is looked at, so no onset is given. A clear window, in which it stays under 1 just above the plasmon, is looked for only where the plasmon lies under 5 eV.", "The absorption of a small sphere of it in water has no strong, clear peak between 0.5 and 5 eV, but rises to 47 μm² per μm³ by 5 eV. The sphere's plasmon needs ε₁ near −3.5 and a small ε₂."]}, "run_times": {"this_property": ["r²SCAN single point with independent-particle optics (8 atoms, 432 k-points, 115 bands, k·p interpolation between the k-points): 35 s on 4 vCPUs (AMD EPYC)."]}}